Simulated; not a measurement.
{"formula": "C15H17ClN2O", "space_group": "P-1", "property": "band gap", "method": {"name": "HSE06, without phonons or spin–orbit coupling, but for the values that name the coupling", "program": "dft", "known_error": ""}, "notes": ["Coordinates of k are in the reciprocal axes of the conventional cell."], "structure": {"cell": {"a": 6.856, "b": 9.371, "c": 11.215, "alpha": 67.72, "beta": 82.97, "gamma": 76.04}, "sites": [["C", "2i", 0.0449, 0.0681, 0.1968], ["C", "2i", 0.1205, 0.8935, 0.2445], ["C", "2i", 0.1588, 0.8174, 0.1568], ["C", "2i", 0.1772, 0.6463, 0.5837], ["C", "2i", 0.1912, 0.6696, 0.4547], ["C", "2i", 0.2239, 0.4732, 0.8122], ["C", "2i", 0.2273, 0.4953, 0.6807], ["C", "2i", 0.2351, 0.6588, 0.1768], ["C", "2i", 0.2546, 0.5362, 0.4166], ["C", "2i", 0.2698, 0.6104, 0.0623], ["C", "2i", 0.2788, 0.3238, 0.9035], ["C", "2i", 0.2893, 0.3622, 0.6428], ["C", "2i", 0.2995, 0.3882, 0.5098], ["C", "2i", 0.3367, 0.1921, 0.8657], ["C", "2i", 0.3427, 0.2105, 0.7375], ["H", "2i", 0.1149, 0.9047, 0.7754], ["H", "2i", 0.0614, 0.1189, 0.0924], ["H", "2i", 0.1212, 0.9042, 0.4194], ["H", "2i", 0.1291, 0.7486, 0.6115], ["H", "2i", 0.1276, 0.123, 0.2387], ["H", "2i", 0.1253, 0.6007, 0.0374], ["H", "2i", 0.1334, 0.8932, 0.0572], ["H", "2i", 0.1816, 0.5762, 0.8394], ["H", "2i", 0.2804, 0.3071, 1.0046], ["H", "2i", 0.3085, 0.0753, 0.4301], ["H", "2i", 0.3171, 0.9507, 0.5692], ["H", "2i", 0.3408, 0.4324, 0.2827], ["H", "2i", 0.3479, 0.2874, 0.4797], ["H", "2i", 0.3722, 0.4957, 0.0834], ["H", "2i", 0.3278, 0.6982, 0.9791], ["H", "2i", 0.378, 0.0749, 0.9381], ["H", "2i", 0.3896, 0.1084, 0.709], ["O", "2i", 0.2244, 0.019, 0.5007], ["N", "2i", 0.1433, 0.8275, 0.3714], ["N", "2i", 0.2796, 0.5411, 0.2888], ["Cl", "2i", 0.4837, 0.2004, 0.2669]], "relaxed_in": "r²SCAN+rVV10", "starting_structure": "a measured one from the Crystallography Open Database"}, "values": {"band_gap_eV": 2.34, "gap_type": "indirect, but nearly direct", "valence_top_at": "zone-boundary point k = (0, 0.5, 0.5)", "conduction_bottom_at": "Γ", "least_direct_gap_eV": 2.36, "least_direct_gap_at": "Γ", "band_gap_with_spin_orbit_eV": 2.34}, "ground_state": {"method": "r²SCAN+rVV10", "program": "dft", "energy_above_hull_meV_per_atom": 143, "band_gap_eV": 1.72, "magnetic_order": "none"}, "notes_on_the_results": {"notes": ["Spin–orbit coupling doesn't change the gap in r²SCAN on this structure, and so is taken not to change HSE06's.", "The remaining notes are on the crystal's structure and ground state.", "Its volume ends 6% smaller than in the measured structure from which it began. The calculation leaves out thermal and zero-point expansion."]}, "run_times": {"this_property": ["HSE06 single point with band energies (72 atoms, 18 k-points, bands at 7 k-points): 55 s on 32 vCPUs (Intel Xeon).", "r²SCAN single point, 2 runs (72 atoms): 6 s (18 k-points) and 21 s (72 k-points) on 16 vCPUs (AMD EPYC).", "r²SCAN single point with band energies, 2 runs (72 atoms, 18 k-points): 12 s (bands at 31 k-points) and 26 s (bands at 81 k-points) on 16 vCPUs (AMD EPYC).", "r²SCAN+SOC single point with band energies (72 atoms, 18 k-points, with a search for the band edges over many further k-points): 20 s on 16 vCPUs (AMD EPYC).", "Together these used 52 vCPU-minutes.", "Of these, the runs added for a study of the band edges with spin–orbit coupling (methods run: r²SCAN, r²SCAN+SOC) used 23 vCPU-minutes.", "A calculation may also rest on runs that weren't added for it."]}}